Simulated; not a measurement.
{"formula": "Ba4PdAg3", "space_group": "Pmm2", "property": "plasma frequency and Fermi velocity", "method": {"name": "r²SCAN", "program": "The DFT code and BoltzTraP2 26.3.1", "known_error": "In our tests on 28 metals, its plasma frequencies missed the measured ones by 13% in the median and were mostly too high, most of all in the magnets Fe and FeSn, at 1.7 and 2.6 times the measured."}, "notes": ["BoltzTraP2 interpolated the bands from 360 irreducible k-points. The sums over the Fermi surface are at 300 K, without spin–orbit coupling. The plasma frequency is Drude's, unscreened. All electrons are taken to have one mean free path λ, which isn't calculated. Correlations that make electrons heavier are left out."], "structure": {"cell": {"a": 4.597, "b": 4.899, "c": 12.365}, "sites": [["Ba", "1a", 0, 0, 0], ["Ba", "1b", 0, 0.5, 0.2892], ["Ba", "1c", 0.5, 0, 0.5258], ["Ba", "1d", 0.5, 0.5, 0.787], ["Pd", "1a", 0, 0, 0.7212], ["Ag", "1b", 0, 0.5, 0.588], ["Ag", "1c", 0.5, 0, 0.2132], ["Ag", "1d", 0.5, 0.5, 0.0811]], "relaxed_in": "r²SCAN", "starting_structure": "a calculated one from the Alexandria database"}, "values": {"plasma_frequency_eV": 3.08, "rms_fermi_velocity_1e5_m_per_s": 4.28, "resistivity_times_mean_free_path_1e-16_ohm_m2": 23.7, "lowest_plasma_frequency_eV": 2.14, "highest_plasma_frequency_eV": 3.59, "resistivity_times_mean_free_path_along_best_axis_1e-16_ohm_m2": 18.3, "resistivity_times_mean_free_path_along_worst_axis_1e-16_ohm_m2": 43.2}, "ground_state": {"method": "r²SCAN", "program": "dft", "energy_above_hull_meV_per_atom": 8, "magnetic_order": "none"}, "notes_on_the_results": {"notes": ["The plasma frequency is 3.59 eV along b, 3.32 along a and 2.14 along c, with a root mean square of 3.08. On their own k-mesh, these sums have 0.69 states per eV and atom at the Fermi level.", "The resistivity times λ is 18.3 × 10⁻¹⁶ Ω m² along b, 20.5 along a and 43.2 along c, with a harmonic mean of 23.7."]}, "run_times": {"this_property": ["r²SCAN single point with band energies (8 atoms, 168 k-points, bands at 64 k-points): 41 s on 4 vCPUs (AMD EPYC).", "r²SCAN single point with band energies, 4 runs (8 atoms, 168 k-points): from 10 s (bands at 140 k-points) to 26 s (bands at 320 k-points) on 16 vCPUs (AMD EPYC), summing to 81 s.", "BoltzTraP2, band interpolation and Boltzmann transport, 3 runs (8 atoms): from 4 s (6 bands, 64 irreducible k-points) to 4 s (6 bands, 360 irreducible k-points) on 4 vCPUs (AMD EPYC), summing to 12 s.", "Together these used 25 vCPU-minutes."]}}